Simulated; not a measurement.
{"formula": "ZrCu5Al7", "space_group": "Imm2", "property": "optical response and colour of a metal", "method": {"name": "r²SCAN", "program": "dft", "known_error": "In our tests on 21 metals, its reflectance near 633 nm missed the measured one by 4 percentage points in the median, but by 19 to 28 in copper, TiN and AuAl₂, and in an earlier test by 38 in VN."}, "notes": ["The spectrum is that of independent particles, without local fields or spin–orbit coupling. The free electrons' damping isn't calculated, but taken as 0.1 eV. The transitions between bands are smeared by 0.1 eV, and their lifetimes, which would smooth peaks and dips, are left out.", "A reflectance is a flat surface's at normal incidence, and the colour is that of its mirror reflection in daylight. They and ε are means over polarisations. The film is free-standing and has that mean ε, and the sunlight is AM1.5G. The sphere is far smaller than the wavelength, and a value for a range is a mean over photon energy. The dip is the lowest clear local minimum from 390 to 750 nm, and its place is only rough.", "r²SCAN puts the filled d bands of Cu too high, so any transitions from them begin too low, in a true metal by some tenths of an eV.", "The lowest plasmon is taken as the first energy at which ε₁ rises through zero with an ε₂ under 2, or under 5 if that zero is sharp. The strongest peak of energy loss can lie far higher. Over 8 eV ε₁ often grazes zero, so the plasmon can be many eV wide, and another zero could have counted. Its energy hasn't been tested against measurement."], "values": {"unscreened_plasma_energy_of_free_electrons_eV": 4.19, "least_unscreened_plasma_energy_over_polarisations_eV": 3.57, "polarisation_of_plasmon_and_onset": "along a", "lowest_plasmon_eV": 16.66, "interband_onset_eV": null, "reflectance_percent": {"450 nm": 60, "550 nm": 59, "633 nm": 57, "650 nm": 57}, "permittivity_at_633_nm": {"ε1": 4.8, "ε2": 29}, "dip_in_reflectance": {"wavelength_nm": 740, "reflectance_percent": 56}, "interband_ε2": {"0.5 eV": 82, "0.75 eV": 51, "1 eV": 37, "1.25 eV": 30, "1.5 eV": 28, "2 eV": 29, "3 eV": 22, "5 eV": 7.7}, "colour_CIELAB": {"L*": 81, "a*": 0, "b*": 0, "C*": 1}, "sunlight_absorbed_by_an_opaque_piece_percent": 38, "daylight_through_a_10_nm_film_percent": 15, "width_of_hyperbolic_range_eV": 0.0, "absorption_of_a_small_sphere_in_water_um2_per_um3": {"400 to 700 nm": 10, "700 to 1350 nm": 4.4}, "mean_interband_ε2_from_800_to_2500_nm": 42}, "structure": {"cell": {"a": 5.049, "b": 8.549, "c": 8.511}, "sites": [["Zr", "2a", 0, 0, 0], ["Cu", "2b", 0, 0.5, 0.2627], ["Cu", "8e", 0.2483, 0.2531, 0.7426], ["Al", "2a", 0, 0, 0.3451], ["Al", "2a", 0, 0, 0.6557], ["Al", "2b", 0, 0.5, 0.7206], ["Al", "4d", 0, 0.3028, 0.4862], ["Al", "4d", 0, 0.3437, 1.0011]], "relaxed_in": "r²SCAN", "starting_structure": "a calculated one from the Alexandria database"}, "ground_state": {"method": "r²SCAN", "program": "dft", "energy_above_hull_meV_per_atom": 2, "magnetic_order": "none"}, "notes_on_the_results": {"notes": ["The free electrons' plasma energy is 4.19 eV (5.0 along a, 3.9 along b and 3.6 along c). The plasmon is given for light polarised along a, where the crystal conducts best. That polarisation's ε₁ first rises through zero at 1.63 eV, but with an ε₂ of 25 that is too damped to count as a plasmon. The lowest zero that is sharp, or has little loss, is the plasmon at 16.66 eV.", "For light polarised along a, the ε₂ of the transitions between bands is already over 1 at 0.3 eV, the lowest energy that is looked at, so no onset is given. A clear window, in which it stays under 1 just above the plasmon, is looked for only where the plasmon lies under 5 eV.", "At 633 nm, by axis, ε is −0.52 + 32i along a, 3.1 + 26i along b and 12 + 29i along c. Depending on the polarisation, it reflects 61% along a, 56% along b and 55% along c, a contrast of 6 points.", "The absorption of a small sphere of it in water has no strong, clear peak between 0.5 and 5 eV, but rises to 62 μm² per μm³ by 5 eV. The sphere's plasmon needs ε₁ near −3.5 and a small ε₂.", "From 0.94 eV to 1.63 eV, ε₁ is negative for one polarisation and positive for another, and that is the widest of several such stretches. But to count as hyperbolic it has to be larger in size than ε₂ in both, and no such range is 0.05 eV wide. Within that stretch it comes nearest at 1.39 eV, where ε is −8.4 + 30i along a, 4.1 + 31i along b and 8.1 + 28i along c."]}, "run_times": {"this_property": ["r²SCAN single point with independent-particle optics (13 atoms, 320 k-points, 80-point k-mesh for the optics, 128 bands, k·p interpolation between the k-points): 87 s on 4 vCPUs (AMD EPYC)."]}}